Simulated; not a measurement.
{"material": "Ge/Si₀.₃₄₃₇₅Ge₀.₅₉₃₇₅Sn₀.₀₆₂₅ on Ge(001)", "family": "junctions of silicon, germanium and tin", "design": {"substrate": "Ge", "face": "001", "first": "Ge", "second": "Si0.34375Ge0.59375Sn0.0625"}, "junction": "Ge/Si₀.₃₄₃₇₅Ge₀.₅₉₃₇₅Sn₀.₀₆₂₅ on Ge(001)", "substrate": "Ge", "face": "001", "method": "VASP. Each layer is strained to the substrate's lattice and relaxed in r²SCAN+rVV10. Its band edges are HSE06's, plus the shift that spin–orbit coupling gives the valence edge in r²SCAN. A superlattice of the two, relaxed in r²SCAN, lines them up. An alloy's conduction edge is the centre of its lowest unfolded valley. Its valence edge comes from the centre of its cell's three top levels, split again by the standard three-band formula, with its parents' calculated splitting under this strain and the cell's own strength of spin–orbit coupling.", "check_against_measurements": {"summary": "Against 19 measured junctions on (001), the barrier for holes missed by 0.10 eV on average, which passed narrowly. Most were measured by only one laboratory each, 17 have pure silicon as one side, and only three differ in tin, by up to 10%. The four barriers for electrons all join silicon to alloys with at most 35% germanium, so those in germanium-rich or tin alloys are unchecked, as are junctions of germanium with its tin alloys, the (110) face and the gaps.", "properties": {"barrier for holes": {"bar": "met", "least_change_taken_as_resolved": "0.2 eV"}, "barrier for electrons": {"bar": "missed, with only four measured junctions against the six needed, though those were 0.05 eV off on average", "least_change_taken_as_resolved": "0.2 eV"}}}, "limits": "The atoms are at rest and the interfaces abrupt. Each layer is taken as coherent and uniform, whether or not it could be grown so. This method's gaps are mostly too small, by up to about 0.3 eV in cubic III–V compounds, 0.5 in cubic II–VI ones and 0.9 in ZnO, so it can close a narrow gap that is really open. Against the centre of the top levels in cells of 256 atoms, in r²SCAN without spin–orbit coupling, an alloy's valence edge was mostly within 0.04 eV, but up to 0.12 too low in alloys of very unlike anions, whose highest, partly localised level lay up to 0.18 above it. The small cell also mixes the valleys, so the conduction edge can lie 0.3 eV above the cell's lowest level, and is then uncertain by about 0.1.", "definition": "A barrier is the step in energy that a carrier meets in passing from the first layer into the second, as the mean of the superlattice's two interfaces. For electrons it is the second layer's conduction edge less the first's, and for holes the first layer's valence edge less the second's.", "barriers_eV": {"HSE06": {"electrons": -0.076, "holes": 0.153}, "HSE06 with spin–orbit coupling": {"electrons": -0.076, "holes": 0.18}}, "alignment_as_calculated": "of type II, with electrons in the second layer and holes in the first, whose edges lie 0.64 eV apart, though its smaller barrier is near enough to zero for the method's error to change the type", "first_layer": {"material": "Ge", "cell": "four atoms", "unstrained_a_by_Vegards_law_A": 5.65, "mean_strain_in_plane_percent": 0.0, "strain_along_growth_axis_percent": 0.0, "mean_tensile_stress_in_plane_GPa": -0.0, "mean_bond_lengths_A": {"Ge–Ge": 2.447}, "band_gap_eV": {"HSE06": 0.812, "HSE06 with spin–orbit coupling": 0.716}, "HSE06_valleys_above_conduction_edge_eV": {"L": [-0.0, -0.0, 0.0, 0.0], "Γ": [0.09], "Δ": [0.24, 0.24, 0.24], "X": [0.44, 0.44, 0.44]}, "r2SCAN_splitting_of_top_two_valence_bands_eV": 0.0, "structure_before_relaxing": {"cell_A": [[3.995, 0.0, 0.0], [0.0, 3.995, 0.0], [0.0, 0.0, 5.65]], "symbols": ["Ge", "Ge", "Ge", "Ge"], "positions_A": [[0.0, 0.0, 0.706], [1.998, 0.0, 2.119], [1.998, 1.998, 3.531], [0.0, 1.998, 4.944]]}, "structure_after_relaxing": {"cell_A": [[3.995, 0.0, 0.0], [0.0, 3.995, 0.0], [0.0, 0.0, 5.65]], "symbols": ["Ge", "Ge", "Ge", "Ge"], "positions_A": [[0.0, 0.0, 0.706], [1.998, 0.0, 2.119], [1.998, 1.998, 3.531], [0.0, 1.998, 4.944]]}}, "second_layer": {"material": "Si0.34375Ge0.59375Sn0.0625", "cell": "one special quasirandom structure of 32 atoms", "unstrained_a_by_Vegards_law_A": 5.63, "mean_strain_in_plane_percent": 0.36, "strain_along_growth_axis_percent": -0.44, "mean_tensile_stress_in_plane_GPa": 0.7, "mean_bond_lengths_A": {"Ge–Ge": 2.452, "Ge–Sn": 2.579, "Si–Ge": 2.412, "Si–Si": 2.38, "Si–Sn": 2.542}, "band_gap_eV": {"HSE06": 0.889, "HSE06 with spin–orbit coupling": 0.819}, "HSE06_valleys_above_conduction_edge_eV": {"Δ": [0.11, 0.11, 0.0], "X": [0.22, 0.21, 0.1], "L": [0.16, 0.21, 0.19, 0.2], "Γ": [0.76]}, "splitting_of_top_two_valence_bands_from_its_parents_under_this_strain_eV": 0.033, "small_cells_own_highest_level_above_the_valence_edge_eV": -0.009, "structure_before_relaxing": {"cell_A": [[7.99, 0.0, 0.0], [0.0, 7.99, 0.0], [0.0, 0.0, 11.223]], "symbols": ["Ge", "Si", "Ge", "Ge", "Ge", "Ge", "Ge", "Sn", "Ge", "Si", "Ge", "Ge", "Ge", "Si", "Ge", "Ge", "Ge", "Ge", "Sn", "Si", "Ge", "Ge", "Si", "Si", "Si", "Si", "Si", "Ge", "Ge", "Ge", "Si", "Si"], "positions_A": [[0.0, 0.0, 0.701], [1.998, 0.0, 2.104], [1.998, 1.998, 3.507], [0.0, 1.998, 4.91], [0.0, 0.0, 6.313], [1.998, 0.0, 7.715], [1.998, 1.998, 9.118], [0.0, 1.998, 10.521], [0.0, 3.995, 0.701], [1.998, 3.995, 2.104], [1.998, 5.993, 3.507], [0.0, 5.993, 4.91], [0.0, 3.995, 6.313], [1.998, 3.995, 7.715], [1.998, 5.993, 9.118], [0.0, 5.993, 10.521], [3.995, 0.0, 0.701], [5.993, 0.0, 2.104], [5.993, 1.998, 3.507], [3.995, 1.998, 4.91], [3.995, 0.0, 6.313], [5.993, 0.0, 7.715], [5.993, 1.998, 9.118], [3.995, 1.998, 10.521], [3.995, 3.995, 0.701], [5.993, 3.995, 2.104], [5.993, 5.993, 3.507], [3.995, 5.993, 4.91], [3.995, 3.995, 6.313], [5.993, 3.995, 7.715], [5.993, 5.993, 9.118], [3.995, 5.993, 10.521]]}, "structure_after_relaxing": {"cell_A": [[7.99, 0.0, 0.0], [0.0, 7.99, 0.0], [0.0, 0.0, 11.211]], "symbols": ["Ge", "Si", "Ge", "Ge", "Ge", "Ge", "Ge", "Sn", "Ge", "Si", "Ge", "Ge", "Ge", "Si", "Ge", "Ge", "Ge", "Ge", "Sn", "Si", "Ge", "Ge", "Si", "Si", "Si", "Si", "Si", "Ge", "Ge", "Ge", "Si", "Si"], "positions_A": [[0.039, -0.102, 0.77], [2.028, -0.016, 2.107], [2.033, 2.002, 3.473], [0.093, 2.008, 4.969], [0.001, -0.02, 6.334], [2.025, -0.033, 7.715], [2.115, 2.034, 9.047], [-0.02, 2.007, 10.508], [0.007, 4.099, 0.798], [2.048, 4.012, 2.087], [2.026, 5.989, 3.47], [-0.021, 5.978, 4.87], [0.032, 4.013, 6.364], [2.023, 4.026, 7.709], [2.035, 5.957, 9.119], [-0.004, 5.983, 10.481], [3.964, -0.017, 0.642], [5.968, -0.123, 2.068], [5.966, 2.03, 3.5], [3.902, 2.004, 4.972], [3.985, -0.009, 6.277], [5.954, -0.01, 7.741], [5.872, 2.002, 9.074], [4.016, 2.033, 10.517], [3.993, 4.02, 0.669], [5.943, 4.119, 2.04], [5.969, 5.957, 3.49], [4.019, 5.983, 4.874], [3.956, 4.004, 6.306], [5.96, 4.005, 7.736], [5.955, 5.988, 9.141], [3.999, 5.963, 10.501]]}}, "superlattice_before_relaxing": {"cell_A": [[7.99, 0.0, 0.0], [0.0, 7.99, 0.0], [0.0, 0.0, 33.766]], "symbols": ["Ge", "Ge", "Ge", "Ge", "Ge", "Ge", "Ge", "Ge", "Ge", "Ge", "Ge", "Ge", "Ge", "Ge", "Ge", "Ge", "Ge", "Ge", "Ge", "Ge", "Ge", "Ge", "Ge", "Ge", "Ge", "Ge", "Ge", "Ge", "Ge", "Ge", "Ge", "Ge", "Ge", "Ge", "Ge", "Ge", "Ge", "Ge", "Ge", "Ge", "Ge", "Ge", "Ge", "Ge", "Ge", "Ge", "Ge", "Ge", "Ge", "Si", "Ge", "Ge", "Ge", "Ge", "Ge", "Sn", "Ge", "Si", "Ge", "Ge", "Ge", "Si", "Ge", "Ge", "Ge", "Ge", "Sn", "Si", "Ge", "Ge", "Si", "Si", "Si", "Si", "Si", "Ge", "Ge", "Ge", "Si", "Si", "Ge", "Si", "Ge", "Ge", "Ge", "Si", "Ge", "Ge", "Ge", "Ge", "Sn", "Si", "Si", "Si", "Si", "Ge"], "positions_A": [[7.99, 7.99, 0.706], [1.998, 7.99, 2.119], [1.998, 1.998, 3.531], [7.99, 1.998, 4.944], [7.99, 7.99, 6.356], [1.998, 7.99, 7.769], [1.998, 1.998, 9.181], [7.99, 1.998, 10.594], [7.99, 7.99, 12.006], [1.998, 7.99, 13.419], [1.998, 1.998, 14.831], [7.99, 1.998, 16.244], [7.99, 3.995, 0.706], [1.998, 3.995, 2.119], [1.998, 5.993, 3.531], [7.99, 5.993, 4.944], [7.99, 3.995, 6.356], [1.998, 3.995, 7.769], [1.998, 5.993, 9.181], [7.99, 5.993, 10.594], [7.99, 3.995, 12.006], [1.998, 3.995, 13.419], [1.998, 5.993, 14.831], [7.99, 5.993, 16.244], [3.995, 7.99, 0.706], [5.993, 7.99, 2.119], [5.993, 1.998, 3.531], [3.995, 1.998, 4.944], [3.995, 7.99, 6.356], [5.993, 7.99, 7.769], [5.993, 1.998, 9.181], [3.995, 1.998, 10.594], [3.995, 7.99, 12.006], [5.993, 7.99, 13.419], [5.993, 1.998, 14.831], [3.995, 1.998, 16.244], [3.995, 3.995, 0.706], [5.993, 3.995, 2.119], [5.993, 5.993, 3.531], [3.995, 5.993, 4.944], [3.995, 3.995, 6.356], [5.993, 3.995, 7.769], [5.993, 5.993, 9.181], [3.995, 5.993, 10.594], [3.995, 3.995, 12.006], [5.993, 3.995, 13.419], [5.993, 5.993, 14.831], [3.995, 5.993, 16.244], [0.039, 7.889, 17.72], [2.028, 7.974, 19.057], [2.033, 2.002, 20.423], [0.093, 2.008, 21.919], [0.001, 7.971, 23.284], [2.025, 7.958, 24.665], [2.115, 2.034, 25.997], [7.971, 2.007, 27.458], [0.007, 4.099, 17.748], [2.048, 4.012, 19.037], [2.026, 5.989, 20.42], [7.97, 5.978, 21.82], [0.032, 4.013, 23.314], [2.023, 4.026, 24.659], [2.035, 5.957, 26.069], [7.986, 5.983, 27.431], [3.964, 7.973, 17.592], [5.968, 7.867, 19.018], [5.966, 2.03, 20.45], [3.902, 2.004, 21.922], [3.985, 7.981, 23.227], [5.954, 7.98, 24.691], [5.872, 2.002, 26.024], [4.016, 2.033, 27.467], [3.993, 4.02, 17.619], [5.943, 4.119, 18.99], [5.969, 5.957, 20.44], [4.019, 5.983, 21.824], [3.956, 4.004, 23.256], [5.96, 4.005, 24.686], [5.955, 5.988, 26.091], [3.999, 5.963, 27.451], [0.039, 7.889, 28.93], [2.028, 7.974, 30.268], [2.033, 2.002, 31.634], [0.093, 2.008, 33.13], [0.007, 4.099, 28.958], [2.048, 4.012, 30.247], [2.026, 5.989, 31.631], [7.97, 5.978, 33.03], [3.964, 7.973, 28.803], [5.968, 7.867, 30.229], [5.966, 2.03, 31.66], [3.902, 2.004, 33.133], [3.993, 4.02, 28.83], [5.943, 4.119, 30.201], [5.969, 5.957, 31.651], [4.019, 5.983, 33.035]]}, "superlattice_after_relaxing": {"cell_A": [[7.99, 0.0, 0.0], [0.0, 7.99, 0.0], [0.0, 0.0, 33.766]], "symbols": ["Ge", "Ge", "Ge", "Ge", "Ge", "Ge", "Ge", "Ge", "Ge", "Ge", "Ge", "Ge", "Ge", "Ge", "Ge", "Ge", "Ge", "Ge", "Ge", "Ge", "Ge", "Ge", "Ge", "Ge", "Ge", "Ge", "Ge", "Ge", "Ge", "Ge", "Ge", "Ge", "Ge", "Ge", "Ge", "Ge", "Ge", "Ge", "Ge", "Ge", "Ge", "Ge", "Ge", "Ge", "Ge", "Ge", "Ge", "Ge", "Ge", "Si", "Ge", "Ge", "Ge", "Ge", "Ge", "Sn", "Ge", "Si", "Ge", "Ge", "Ge", "Si", "Ge", "Ge", "Ge", "Ge", "Sn", "Si", "Ge", "Ge", "Si", "Si", "Si", "Si", "Si", "Ge", "Ge", "Ge", "Si", "Si", "Ge", "Si", "Ge", "Ge", "Ge", "Si", "Ge", "Ge", "Ge", "Ge", "Sn", "Si", "Si", "Si", "Si", "Ge"], "positions_A": [[8.009, 7.962, 0.683], [1.992, 7.96, 2.131], [1.989, 1.991, 3.522], [7.991, 1.994, 4.949], [7.986, 7.988, 6.363], [1.998, 7.989, 7.773], [1.997, 1.996, 9.189], [7.987, 1.995, 10.604], [7.988, 7.998, 12.033], [2.007, 8.007, 13.435], [2.008, 2.012, 14.863], [7.991, 2.007, 16.266], [8.015, 4.015, 0.706], [1.995, 4.02, 2.148], [2.001, 5.994, 3.571], [7.976, 5.992, 4.948], [7.987, 3.994, 6.361], [1.998, 3.996, 7.774], [1.998, 5.994, 9.193], [7.99, 5.998, 10.612], [7.985, 3.992, 12.015], [1.999, 3.984, 13.412], [2.004, 5.985, 14.802], [8.025, 5.992, 16.231], [3.975, 8.0, 0.702], [5.997, 7.997, 2.092], [6.002, 1.994, 3.525], [3.995, 1.994, 4.934], [4.001, 7.993, 6.361], [5.993, 7.992, 7.778], [5.995, 1.996, 9.189], [4.0, 1.998, 10.599], [3.999, 7.997, 12.018], [5.985, 7.993, 13.451], [5.985, 2.006, 14.865], [3.997, 2.034, 16.303], [3.969, 3.976, 0.712], [5.994, 3.982, 2.098], [5.989, 5.991, 3.507], [4.01, 5.993, 4.955], [4.0, 3.99, 6.36], [5.994, 3.993, 7.779], [5.994, 5.995, 9.192], [3.997, 5.995, 10.607], [4.002, 3.992, 12.013], [5.993, 3.998, 13.44], [5.988, 5.991, 14.865], [3.962, 5.963, 16.253], [0.045, 7.98, 17.654], [1.998, 7.997, 19.065], [2.025, 2.004, 20.446], [0.087, 2.01, 21.934], [-0.005, 7.97, 23.29], [2.028, 7.955, 24.654], [2.118, 2.035, 25.985], [7.969, 2.007, 27.449], [0.02, 4.015, 17.673], [2.023, 3.994, 19.044], [1.987, 5.991, 20.401], [7.964, 5.977, 21.832], [0.03, 4.015, 23.322], [2.028, 4.03, 24.65], [2.036, 5.956, 26.062], [7.985, 5.982, 27.426], [3.956, 7.97, 17.661], [5.999, 7.883, 19.008], [5.969, 2.036, 20.452], [3.905, 2.006, 21.922], [3.987, 7.972, 23.207], [5.948, 7.975, 24.687], [5.867, 2.001, 26.015], [4.016, 2.033, 27.457], [3.979, 4.024, 17.679], [5.971, 4.109, 18.969], [6.001, 5.957, 20.411], [4.019, 5.983, 21.774], [3.957, 4.015, 23.238], [5.954, 4.009, 24.682], [5.953, 5.987, 26.089], [3.999, 5.961, 27.442], [0.039, 7.886, 28.925], [2.036, 7.97, 30.253], [2.043, 2.0, 31.608], [0.106, 2.004, 33.096], [0.004, 4.099, 28.956], [2.057, 4.012, 30.231], [2.042, 5.985, 31.618], [7.973, 5.976, 32.987], [3.964, 7.972, 28.786], [5.962, 7.864, 30.217], [5.961, 2.024, 31.652], [3.895, 1.996, 33.125], [3.995, 4.019, 28.816], [5.935, 4.119, 30.198], [5.954, 5.96, 31.645], [4.016, 5.984, 33.064]]}, "run_times": ["r²SCAN+rVV10 relaxation of a strained layer in VASP, 2 runs (4 to 32 atoms): 76 to 1,189 s each on 16 vCPUs (AMD EPYC, Intel Xeon).", "r²SCAN and HSE06 levels of a strained layer in VASP, 2 runs (4 to 32 atoms): 237 to 2,232 s each on 16 vCPUs (AMD EPYC, Intel Xeon).", "r²SCAN levels of a strained layer, without and with spin–orbit coupling, in VASP, 2 runs (4 to 32 atoms): 44 to 1,242 s each on 16 vCPUs (AMD EPYC, Intel Xeon).", "r²SCAN relaxation of the superlattice in VASP (96 atoms): 1,884 s on 60 vCPUs (AMD EPYC)."]}